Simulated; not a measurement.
{"formula": "Ce2OBr3", "space_group": "C2/m", "property": "effective masses", "method": {"name": "r²SCAN+rVV10 without spin–orbit coupling or phonons, as the bare bands' conductivity masses, averaged over each edge's carriers at 300 K", "program": "The DFT code and BoltzTraP2 26.3.1"}, "notes": ["A carrier's mass is the harmonic mean over directions.", "The distance to the next band is the least at one k-point, among the states within 0.1 eV of the edge.", "A density-of-states mass is that of one band with both spins which would hold as many carriers.", "The moments are held in their order, which a real crystal may have lost at 300 K. Another order, even of nearly the same energy, can halve or double a heavy mass.", "Values are capped at 50 mₑ. A heavier mass is only rough, and the interpolation's noise can make it far too light.", "Coordinates of k are in the reciprocal axes of the conventional cell.", "The remaining notes are on the crystal's structure and ground state.", "r²SCAN leaves the 4f electron of trivalent Ce at the Fermi level, which can make an insulator a metal. A partly filled 4f shell has several states in r²SCAN, and a calculation can end in one that is up to 0.1 eV per atom above the lowest.", "Beside the open 4f shell of trivalent Ce, Eu or Yb, the gap in r²SCAN+rVV10 usually opens at the 4f levels, and was 4 to 8 times too narrow in our tests on five oxides.", "r²SCAN+rVV10 can choose the wrong magnetic order, or give one to a crystal that really has none."], "caution": "Some of these results are doubtful; see the notes after them.", "structure": {"cell": {"a": 16.612, "b": 4.114, "c": 10.905, "beta": 118.35}, "sites": [["Ce", "4i", 0.0855, 0, 0.4504], ["Ce", "4i", 0.3697, 0, 0.2156], ["O", "4i", 0.0766, 0, 0.6615], ["Br", "4i", 0.1599, 0, 0.0124], ["Br", "4i", 0.2658, 0, 0.3791], ["Br", "4i", 0.4491, 0, 0.7771]], "relaxed_in": "r²SCAN+rVV10", "starting_structure": "a calculated one from the Alexandria database"}, "values": {"electron_mass_mₑ": "over 50", "electron_masses_by_direction_mₑ": {"along b": "over 50", "at 12° from c": "over 50", "at 12° from the normal to the bc plane": "over 50"}, "electron_density_of_states_mass_mₑ": 18, "effective_density_of_conduction_states_at_300_K_per_cm3": 1.9e+21, "conduction_bottom_at": "zone-boundary point k = (1, 0, 0)", "distance_to_the_next_conduction_band_of_its_spin_eV": 0.01, "distance_to_the_conduction_bottom_of_the_other_spin_eV": 0.22, "hole_mass_mₑ": 6.8, "hole_masses_by_direction_mₑ": {"along b": 2.3, "at 3° from c": "over 50", "at 3° from the normal to the bc plane": "over 50"}, "hole_density_of_states_mass_mₑ": 5.7, "effective_density_of_valence_states_at_300_K_per_cm3": 3.4e+20, "valence_top_at": "zone-boundary point k = (0.5, 0.5, 0)", "distance_to_the_next_valence_band_of_its_spin_eV": 0.27, "distance_to_the_valence_top_of_the_other_spin_eV": 0.11}, "ground_state": {"method": "r²SCAN+rVV10", "program": "dft", "energy_above_hull_meV_per_atom": 16, "magnetic_order": "ferrimagnetic", "kind_of_order_is_decided_in_this_method": false}, "notes_on_the_results": {"notes": ["Electrons, whose edge lies at the zone-boundary point k = (1, 0, 0): 66 mₑ along b, 340 at 12° from c and 520 at 12° from the normal to the bc plane, with a harmonic mean of 150. Their density-of-states mass, that of one band with both spins which would hold as many carriers as all their valleys do, is 18.0 mₑ. At the edge's own wavevector, the next band of its spin lies 0.09 eV higher. Among the states within 0.1 eV of the edge, that vertical distance falls to about 0.01 eV. The other spin's edge lies about 0.22 eV higher.", "Holes, whose edge lies at the zone-boundary point k = (0.5, 0.5, 0): 2.33 mₑ along b, 80 at 3° from c and 800 at 3° from the normal to the bc plane, with a harmonic mean of 6.76. Their density-of-states mass, that of one band with both spins which would hold as many carriers as all their valleys do, is 5.66 mₑ. At the edge's own wavevector, the next band of its spin lies 0.36 eV lower. Among the states within 0.1 eV of the edge, that vertical distance falls to about 0.27 eV. The other spin's edge lies about 0.11 eV lower.", "HSE06 puts the conduction bottom at zone-boundary point k = (0, 0, 0.5), so the electrons' masses may differ from these.", "The gap of these bands, 0.43 eV, is well under HSE06's, 1.24, so their edges may be other states than the real ones, or have other shapes.", "The conduction band may be cerium's 4f, which r²SCAN misplaces.", "The remaining notes are on the crystal's structure and ground state.", "The crystal's strongest bonds, judged by their lengths, formed layers before its relaxation, and now form a three-dimensional network.", "The magnetic order is undecided, since the runs disagree on how the lowest states rank."], "on_the_method": {"known_error": "We have no test on magnets or on bands as narrow as its electrons' and holes', whose masses depend strongly on the functional, and whose real carriers often hop as small polarons."}}, "run_times": {"this_property": ["r²SCAN+rVV10 single point with band energies, 7 runs (12 atoms, 120 k-points, spin-polarised): from 4.3 min (bands at 58 k-points) to 16 min (bands at 320 k-points) on 16 vCPUs, summing to 80 min.", "r²SCAN+rVV10 single point with band energies, with its SCF unconverged (12 atoms, 120 k-points, bands at 58 k-points, spin-polarised): 22 min on 16 vCPUs (Intel Xeon).", "BoltzTraP2, band interpolation and Boltzmann transport (12 atoms, 16 bands, 120 irreducible k-points): 7 s on 4 vCPUs (AMD EPYC).", "Together these used 27 vCPU-hours."]}}